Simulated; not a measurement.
{"property": "core-level binding energies and their shifts (XPS)", "surface": "amorphous HfO₂ with 6.7 OH per nm²", "species": "MoO2Cl2 (dichlorodioxomolybdenum), adsorbed whole. 1 of its O is bonded to 1 Hf of the surface; its Mo is bonded to 2 O of the surface. It accepts 2 hydrogen bonds.", "structure_from": "r²SCAN+rVV10 in our DFT code relaxed it, after a search with a learned potential. It's the lowest structure found in which the adsorbate stays whole, and its reactions, which may lead lower, weren't searched for. In that functional it lies at -1.93 eV from the clean slab and the free adsorbate.", "series": ["Core levels after adsorption of compounds of Mo on amorphous HfO₂ with 6.7 OH per nm², changing the ligands", "Core levels after adsorption of MoO2Cl2 on hydroxylated amorphous oxides, changing the oxide", "Core levels after adsorption of MoO2Cl2 on hydroxylated HfO₂, changing its form and face", "Core levels after adsorption of MoO2Cl2 on amorphous HfO₂, changing how the surface is ended"], "slab": "The slab was cut from a glass that the learned potential PET-MAD-S 1.6 quenched from the melt, and that r²SCAN+rVV10 relaxed to zero stress. Its lower part is held, and carries three split water molecules. That potential placed the water, and annealed the slab, and r²SCAN+rVV10 then chose among several forms. Here its cell has 65 O, 28 Hf, 14 H, Mo and 2 Cl in all, on 1.19 nm², which makes 0.84 of the added species per nm². This is one patch of 1.2 nm² of one glass, whose sites differ from each other and from other patches'.", "definition": "A binding energy is the energy that takes one electron out of that atom's core shell, with the other electrons relaxed and the nuclei held, as in the main line of an X-ray photoelectron spectrum (XPS). It counts from the clean face's vacuum level, with the substrate's own lines held where they are on the clean face, as spectra are aligned in practice. A measured spectrum counts from the sample's Fermi level, and so lies several eV lower, so it's the distances between the lines here, the substrate's included, that compare with one. A shift is this line less the other, so that a positive one is a higher binding energy. Its initial-state part is the change in the depth of the shell's Kohn–Sham level without a hole, and its final-state part is the rest, which is negative where the hole is better screened. Satellites, multiplets and vibrations are left out.", "method": "Plane-wave PAW DFT in VASP 6.6.1, in r²SCAN, HSE06 and PBEsol, all on that one structure, with a cutoff of 450 eV, real-space projectors, Gaussian smearing of 0.05 eV, the Γ point, and the Coulomb kernel cut off across the vacuum. The PAW files are O, Hf_sv_GW, H, Mo_sv and Cl_GW. Each energy is the difference of two self-consistent total energies, with and without the hole (ΔSCF). The hole is spherical and has no spin, and the rest of the core is frozen. The runs have no spin. The electron leaves the slab. Our own classical correction turns the thin slab, with a hole in every cell, into a thick solid with one hole. It treats the hole as a charge in a layered dielectric (after Komsa and Pasquarello, Phys. Rev. Lett. 110, 095505, 2013), whose permittivity is the slab's own answer to a field in r²SCAN. With a hole the bands' fillings are held, with few or no empty bands, so VASP's warnings of too few bands and of their order are expected. The energy is minimised until a step gains under 3 meV, or for at most 16 steps (twice, if those still gain over 30), in PBEsol from the ground state's orbitals, and then in each other functional from the last one's. That aims at the state which grows out of the ground state, though where the hole pulls an empty level down, electrons can drift into it. Charges are Bader's, from critic2, and count the hole's own. They're only a rough guide to a shift, since a hole makes its atom's basin swell, and the border between two atoms of one element moves easily. So a species' gain of Bader electrons overstates what the hole draws from the slab, most of all where its atom is bonded to the surface. A bond here is a distance within about 0.4 Å of the sum of two covalent radii.", "scale": "", "known_errors": "Our lab check was on OH, water and small molecules on oxides, half of them on TiO₂. r²SCAN missed 14 measured shifts between two lines of one element in one sample by 0.30 eV on average, or 11% of their mean size (HSE06 by 0.31 eV and PBEsol by 0.29 eV), and by 1.1 at most, and had the right sign in 14 of the 14 of 0.2 eV or more. It missed 4 distances between lines of unlike elements by 0.34 eV on average, or 0.16% (HSE06 by 0.26 eV and PBEsol by 0.53 eV), and by 0.5 at most. That met our own marks. It had no case like this one, with such a species on this sort of substrate, so these values' errors may be larger. A transition metal's own line in a compound is less sure: r²SCAN missed 6 measured shifts of Ti, Cr, Fe and Co between gases by 0.45 eV on average, or 18% (HSE06 by 0.30 eV). The scale of Mo and Hf is set in a metallic crystal, and carries over to other materials less well. On such scales r²SCAN's binding energies of gases were off from measurements by -0.1 to +0.1 eV for Sn, -1.2 to -0.3 eV for Ti, -1.1 to -0.3 eV for Cr, +0.3 to +0.4 eV for Fe and +0.2 to +0.9 eV for Co (at most 0.3%), and no other element was tested. A distance between such a line and another element's has that error too, and shifts between like compounds should be surer. On the molecules by which we chose the PAW files, r²SCAN's shifts differed on average from those of all-electron PySCF, whose whole core relaxes, by 0.17 eV for Mo (3%; 4 molecules; 0.04 eV in the final-state part alone), 0.03 eV for O (2%; 8 molecules; 0.05 eV in the final-state part alone), 0.09 eV for Cl (3%; 7 molecules; 0.03 eV in the final-state part alone) and 0.04 eV for Hf (2%; 3 molecules; 0.25 eV in the final-state part alone). In tests on a few insulators and semiconductors, a line moved by 0.03 eV on average and 0.16 at most with the holes twice as far apart, at the same coverage (21 holes, in PBEsol); by 0.03 eV on average and 0.10 at most with a thicker slab (9 holes, in PBEsol); by 0.01 eV on average and 0.08 at most with a finer k-mesh (15 holes, in PBEsol); by 0.03 eV on average and 0.13 at most with a cutoff of 600 eV and exact projectors (9 holes, in r²SCAN). Between our thin slabs of one compound, the distance of the substrate's own lines from each other varies by up to about 0.4 eV (0.7 in SrTiO₃). No shift of a surface species from a free molecule was checked against measurements, and such a one also has the error of the face's vacuum level. The lines are for this coverage, and include the field of the species in the other cells. In three PBEsol tests outside metals, a quarter of the coverage moved a line by 0.14 to 0.37 eV, or 14 to 27% of the species' change to the vacuum level. A line also depends on its structure: bonds 0.02 Å shorter moved one molecule's Hf 4f by 0.22 eV.", "substrate": {"about": "Its own lines are of a hole on one atom near the clean slab's middle, which is only 6 Å under its outermost atoms, moved by their initial-state shifts to the mean of that element's atoms there.", "binding_energy_eV": {"Hf 4f7/2": {"r²SCAN": 20.53, "HSE06": 20.5, "PBEsol": 20.19}, "O 1s": {"r²SCAN": 534.35, "HSE06": 534.35, "PBEsol": 534.51}}, "standard_deviation_of_those_atoms'_levels_in_r²SCAN_eV": {"Hf": 0.2, "O": 0.3}, "electronic_permittivity_in_the_slab's_middle_in_r²SCAN": 4.3, "change_of_the_vacuum_level_from_the_clean_face's_in_r²SCAN_eV": 0.82}, "lines": [{"line": "Mo 3d5/2", "atom": "Mo1", "which_is": "Mo in MoO2Cl2, bonded to 2 O and 2 Cl, and to 2 O of the surface", "atoms_like_it_with_itself": 1, "bond_lengths_ang": {"O": [1.69, 1.75], "Cl": [2.3, 2.46], "surface O": [2.07, 2.27]}, "height_over_the_clean_face's_outermost_heavy_atom_ang": 0.0, "rerun": "So r²SCAN and HSE06 were run again from r²SCAN's own ground state, which stops sooner, with less of that transfer, and those are the values here. Where a transfer is real, the first value may be the better one. PBEsol's correction for the images takes the new dipole too. At first r²SCAN gave 237.08 eV.", "doubt": "Its energy was slow to settle, probably as electrons drifted into a level that the hole pulls down. So every functional's value may include some or all of that transfer, and a measured line may be split, or lie higher. The functionals differ by over 1 eV, which is far more than usual.", "binding_energy_eV": {"r²SCAN": 237.37, "HSE06": 238.2, "PBEsol": 236.78}, "shifts": [{"from": "free MoO2Cl2's Mo bonded to 2 O and 2 Cl", "eV": {"r²SCAN": -2.24, "HSE06": -2.07, "PBEsol": -2.37}, "initial-state_part_in_r²SCAN_eV": -0.48, "final-state_part_in_r²SCAN_eV": -1.76}], "in_r²SCAN": {"bader_charge_without_and_with_the_hole_e": [2.62, 2.29], "species'_gain_of_bader_electrons_with_the_hole": 0.44, "correction_for_the_hole's_images_already_included_eV": 2.85}}, {"line": "O 1s", "atom": "O2", "which_is": "O in MoO2Cl2, bonded to Mo, and to Hf of the surface", "atoms_like_it_with_itself": 1, "bond_lengths_ang": {"Mo": [1.75], "surface Hf": [2.21]}, "height_over_the_clean_face's_outermost_heavy_atom_ang": -0.9, "binding_energy_eV": {"r²SCAN": 535.55, "HSE06": 535.61, "PBEsol": 535.59}, "shifts": [{"from": "the substrate's own line", "eV": {"r²SCAN": 1.2, "HSE06": 1.26, "PBEsol": 1.08}, "initial-state_part_in_r²SCAN_eV": 1.46, "final-state_part_in_r²SCAN_eV": -0.26}, {"from": "free MoO2Cl2's O bonded to Mo", "eV": {"r²SCAN": -2.85, "HSE06": -2.84, "PBEsol": -2.87}, "initial-state_part_in_r²SCAN_eV": -1.43, "final-state_part_in_r²SCAN_eV": -1.42}], "in_r²SCAN": {"bader_charge_without_and_with_the_hole_e": [-0.93, -0.63], "species'_gain_of_bader_electrons_with_the_hole": 0.26, "correction_for_the_hole's_images_already_included_eV": 2.87}}, {"line": "Cl 2p3/2", "atom": "Cl3", "which_is": "Cl in MoO2Cl2, bonded to Mo", "atoms_like_it_with_itself": 1, "bond_lengths_ang": {"Mo": [2.46]}, "hydrogen_bonds": ["accepted from O, 2.15 Å from the H"], "height_over_the_clean_face's_outermost_heavy_atom_ang": 0.5, "binding_energy_eV": {"r²SCAN": 203.14, "HSE06": 203.22, "PBEsol": 203.17}, "shifts": [{"from": "free MoO2Cl2's Cl bonded to Mo", "eV": {"r²SCAN": -3.4, "HSE06": -3.37, "PBEsol": -3.39}, "initial-state_part_in_r²SCAN_eV": -2.18, "final-state_part_in_r²SCAN_eV": -1.22}], "in_r²SCAN": {"bader_charge_without_and_with_the_hole_e": [-0.62, 0.05], "species'_gain_of_bader_electrons_with_the_hole": 0.18, "correction_for_the_hole's_images_already_included_eV": 2.92}}, {"line": "Cl 2p3/2", "atom": "Cl4", "which_is": "Cl in MoO2Cl2, bonded to Mo", "atoms_like_it_with_itself": 1, "bond_lengths_ang": {"Mo": [2.3]}, "height_over_the_clean_face's_outermost_heavy_atom_ang": 2.2, "binding_energy_eV": {"r²SCAN": 203.6, "HSE06": 203.7, "PBEsol": 203.59}, "shifts": [{"from": "free MoO2Cl2's Cl bonded to Mo", "eV": {"r²SCAN": -2.95, "HSE06": -2.89, "PBEsol": -2.98}, "initial-state_part_in_r²SCAN_eV": -1.68, "final-state_part_in_r²SCAN_eV": -1.27}], "in_r²SCAN": {"bader_charge_without_and_with_the_hole_e": [-0.5, 0.11], "species'_gain_of_bader_electrons_with_the_hole": 0.25, "correction_for_the_hole's_images_already_included_eV": 3.08}}, {"line": "O 1s", "atom": "O5", "which_is": "O in MoO2Cl2, bonded to Mo", "atoms_like_it_with_itself": 1, "bond_lengths_ang": {"Mo": [1.69]}, "hydrogen_bonds": ["accepted from O, 1.99 Å from the H"], "height_over_the_clean_face's_outermost_heavy_atom_ang": 0.2, "doubt": "Its energy was slow to settle, probably as electrons drifted into a level that the hole pulls down. So every functional's value may include some or all of that transfer, and a measured line may be split, or lie higher. ", "binding_energy_eV": {"r²SCAN": 535.66, "HSE06": 535.8, "PBEsol": 535.65}, "shifts": [{"from": "the substrate's own line", "eV": {"r²SCAN": 1.31, "HSE06": 1.45, "PBEsol": 1.14}, "initial-state_part_in_r²SCAN_eV": 1.68, "final-state_part_in_r²SCAN_eV": -0.37}, {"from": "free MoO2Cl2's O bonded to Mo", "eV": {"r²SCAN": -2.74, "HSE06": -2.64, "PBEsol": -2.81}, "initial-state_part_in_r²SCAN_eV": -1.2, "final-state_part_in_r²SCAN_eV": -1.54}], "in_r²SCAN": {"bader_charge_without_and_with_the_hole_e": [-0.8, -0.55], "species'_gain_of_bader_electrons_with_the_hole": 0.32, "correction_for_the_hole's_images_already_included_eV": 2.88}}, {"line": "Hf 4f7/2", "atom": "Hf6", "which_is": "surface Hf bonded to 6 O, and to O of the species", "atoms_like_it_with_itself": 1, "bond_lengths_ang": {"O": [2.05, 2.06, 2.12, 2.2, 2.22, 2.22], "species O": [2.21]}, "height_over_the_clean_face's_outermost_heavy_atom_ang": -3.1, "binding_energy_eV": {"r²SCAN": 21.11, "HSE06": 21.11, "PBEsol": 20.71}, "shifts": [{"from": "the substrate's own line", "eV": {"r²SCAN": 0.58, "HSE06": 0.61, "PBEsol": 0.52}, "initial-state_part_in_r²SCAN_eV": 0.54, "final-state_part_in_r²SCAN_eV": 0.04}], "in_r²SCAN": {"bader_charge_without_and_with_the_hole_e": [2.69, 2.84], "correction_for_the_hole's_images_already_included_eV": 2.54}}, {"line": "O 1s", "atom": "O7", "which_is": "surface O bonded to H and Hf, and to Mo of the species", "atoms_like_it_with_itself": 1, "bond_lengths_ang": {"H": [0.96], "Hf": [2.12], "species Mo": [2.27]}, "height_over_the_clean_face's_outermost_heavy_atom_ang": -0.1, "binding_energy_eV": {"r²SCAN": 536.17, "HSE06": 536.22, "PBEsol": 536.16}, "shifts": [{"from": "the substrate's own line", "eV": {"r²SCAN": 1.82, "HSE06": 1.87, "PBEsol": 1.65}, "initial-state_part_in_r²SCAN_eV": 0.73, "final-state_part_in_r²SCAN_eV": 1.09}], "in_r²SCAN": {"bader_charge_without_and_with_the_hole_e": [-1.28, -0.86], "correction_for_the_hole's_images_already_included_eV": 2.85}}, {"line": "O 1s", "atom": "O8", "which_is": "surface O bonded to H and Hf, and to Mo of the species", "atoms_like_it_with_itself": 1, "bond_lengths_ang": {"H": [0.96], "Hf": [2.22], "species Mo": [2.07]}, "height_over_the_clean_face's_outermost_heavy_atom_ang": -1.9, "binding_energy_eV": {"r²SCAN": 536.34, "HSE06": 536.37, "PBEsol": 536.31}, "shifts": [{"from": "the substrate's own line", "eV": {"r²SCAN": 1.99, "HSE06": 2.03, "PBEsol": 1.8}, "initial-state_part_in_r²SCAN_eV": 1.28, "final-state_part_in_r²SCAN_eV": 0.71}], "in_r²SCAN": {"bader_charge_without_and_with_the_hole_e": [-1.28, -0.82], "correction_for_the_hole's_images_already_included_eV": 2.73}}], "agreement_of_the_functionals": {"shifts_whose_sign_they_agree_on": 10, "shifts_whose_sign_they_disagree_on": 0, "their_mean_span": "0.16 eV, or 8% of the shifts' mean size"}, "clean_face's_top_atoms'_binding_energies_in_r²SCAN_eV": ["O bonded to H and 2 Hf, 2.6 Å deep: 535.39", "O bonded to H and 2 Hf, 1.3 Å deep: 536.52", "Hf bonded to 6 O, 3.3 Å deep: 20.79", "O bonded to H and Hf, 1.5 Å deep: 535.20", "Hf bonded to 7 O, 3.3 Å deep: 20.74", "O bonded to 3 Hf, 3.4 Å deep: 534.43", "O bonded to 4 Hf, 3.5 Å deep: 533.94", "O bonded to 4 Hf, 3.2 Å deep: 534.44"], "structure": {"about": "In Å, with z along the outward normal. The atoms with lines are numbered, and the rest of the species and the slab's nearest atoms follow.", "cell_ang": [[11.045, 0.0, 0.0], [-0.301, 10.819, 0.0], [0.0, 0.0, 25.0]], "atoms": ["Mo1 0.00 0.00 0.00", "O2 1.16 -0.95 -0.91", "Cl3 -2.17 1.07 0.45", "Cl4 0.23 -0.74 2.16", "O5 0.76 1.50 0.18", "Hf6 0.92 -0.82 -3.10", "O7 -1.34 -1.83 -0.12", "O8 -0.61 0.31 -1.95", "H -1.37 0.87 -2.15", "H -1.76 -1.91 0.75", "H -0.14 2.85 -0.96", "O 0.27 -0.60 -5.03", "O 2.97 -0.62 -2.96", "Hf -2.33 -2.72 -1.77", "O -0.61 -2.22 -2.71", "H -3.33 -0.38 -0.64", "O 1.77 -2.74 -3.73", "O 1.42 1.29 -3.62", "H -0.70 -2.64 -3.64", "H -0.77 -4.42 -0.28", "O -3.60 -1.02 -1.33", "O -1.46 -4.56 -0.93", "O -0.19 3.49 -1.69", "H -3.77 3.06 -0.98", "Hf 3.72 -2.30 -3.95", "Hf 0.88 1.23 -5.75", "O -3.34 3.22 -1.83", "O -0.72 -3.21 -4.93", "Hf 3.65 1.15 -3.76", "O 2.90 0.65 -5.71"]}, "run_times": ["the ground state of a slab in VASP, in PBEsol and then r²SCAN and then HSE06, with its answer to a field (110 atoms): 2,471 s on 16 vCPUs (AMD EPYC).", "a core hole of a slab in VASP, in PBEsol and then r²SCAN and then HSE06, 8 runs (110 atoms): 985 to 2,453 s each on 16 vCPUs (AMD EPYC, Intel Xeon).", "a core hole of a slab in VASP, in r²SCAN and then HSE06 (110 atoms): 1,995 s on 16 vCPUs (AMD EPYC)."]}